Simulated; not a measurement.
{"formula": "CaCu2Sb2", "space_group": "I4/mmm", "property": "optical response and colour of a metal", "method": {"name": "r²SCAN", "program": "dft", "known_error": "In our tests on 21 metals, its reflectance near 633 nm missed the measured one by 4 percentage points in the median, but by 19 to 28 in copper, TiN and AuAl₂, and in an earlier test by 38 in VN."}, "notes": ["The spectrum is that of independent particles, without local fields or spin–orbit coupling. The free electrons' damping isn't calculated, but taken as 0.1 eV. The transitions between bands are smeared by 0.1 eV, and their lifetimes, which would smooth peaks and dips, are left out.", "r²SCAN puts the filled d bands of Cu too high, so any transitions from them begin too low, in a true metal by some tenths of an eV.", "The lowest plasmon is taken as the first energy at which ε₁ rises through zero with an ε₂ under 2, or under 5 if that zero is sharp. The strongest peak of energy loss can lie far higher. Over 8 eV ε₁ often grazes zero, so the plasmon can be many eV wide, and another zero could have counted. Its energy hasn't been tested against measurement."], "caution": "The crystal's structure or ground state is in some doubt; see the notes after the results.", "values": {"unscreened_plasma_energy_of_free_electrons_eV": 4.23, "least_unscreened_plasma_energy_over_polarisations_eV": 4.04, "polarisation_of_plasmon_and_onset": "along c", "lowest_plasmon_eV": 13.96, "interband_onset_eV": null, "reflectance_percent": {"450 nm": 52, "550 nm": 45, "633 nm": 43, "650 nm": 43}, "permittivity_at_633_nm": {"ε1": 3.4, "ε2": 10}, "dip_in_reflectance": {"wavelength_nm": 720, "reflectance_percent": 42}, "interband_ε2": {"0.5 eV": 13, "0.75 eV": 18, "1 eV": 19, "1.25 eV": 26, "1.5 eV": 18, "2 eV": 10, "3 eV": 14, "5 eV": 6.5}, "colour_CIELAB": {"L*": 73, "a*": -2, "b*": -6, "C*": 6}, "sunlight_absorbed_by_an_opaque_piece_percent": 50, "daylight_through_a_10_nm_film_percent": 30, "width_of_hyperbolic_range_eV": 0.0, "absorption_of_a_small_sphere_in_water_um2_per_um3": {"400 to 700 nm": 12, "700 to 1350 nm": 8.0}, "mean_interband_ε2_from_800_to_2500_nm": 20}, "structure": {"cell": {"a": 4.345, "c": 11.646}, "sites": [["Ca", "2a", 0, 0, 0], ["Cu", "4d", 0, 0.5, 0.25], ["Sb", "4e", 0, 0, 0.3725]], "relaxed_in": "r²SCAN", "starting_structure": "a calculated one from the Open Quantum Materials Database"}, "ground_state": {"method": "r²SCAN", "program": "dft", "energy_above_hull_meV_per_atom": 103, "magnetic_order": "none"}, "notes_on_the_results": {"notes": ["A reflectance is a flat surface's at normal incidence, and the colour is that of its mirror reflection in daylight. They and ε are means over polarisations. The film is free-standing, and the sunlight is AM1.5G. The sphere is far smaller than the wavelength, and a value for a range is a mean over photon energy. The dip is the lowest clear local minimum from 390 to 750 nm, and its place is only rough.", "The crystal is so anisotropic that the film is calculated from the whole tensor of ε, and not from its mean. The film's value is the daylight that passes through flat grains which are much wider than the wavelength, averaged over all their orientations, for unpolarised light that falls face on. A single crystal 10 nm thick would pass 29 to 38%, depending on its orientation. A film whose grains are far smaller than its thickness would pass 30%, by Bruggeman's effective medium. We haven't tested either model of the grains against a measured film, and grains of a size between them can give a value outside both.", "The free electrons' plasma energy is 4.23 eV (4.0 across c and 4.6 along c). The plasmon is given for light polarised along c, where the crystal conducts best. That polarisation's ε₁ first rises through zero at 0.64 eV, but with an ε₂ of 38 that is too damped to count as a plasmon. The lowest zero that is sharp, or has little loss, is the plasmon at 13.96 eV.", "Up to 8 eV, the mean ε₂ of the transitions between bands has local peaks of 26 at 1.2 eV and 15 at 2.5 eV. For light polarised along c, the ε₂ of the transitions between bands is already over 1 at 0.3 eV, the lowest energy that is looked at, so no onset is given. A clear window, in which it stays under 1 just above the plasmon, is looked for only where the plasmon lies under 5 eV.", "At 633 nm, by axis, ε is 10 + 6.2i across c and −9.9 + 18i along c. Depending on the polarisation, it reflects 32% across c and 65% along c, a contrast of 33 points.", "Between 0.5 and 5 eV, a small sphere of it in water absorbs with its most prominent peak at 1.48 eV, where its cross-section for each volume is 9.2 μm² per μm³ and ε is 2.9 + 7.6i for the polarisation that absorbs most. By 5 eV that cross-section has risen further, to 78. The sphere's plasmon needs ε₁ near −3.5 and a small ε₂.", "From 1.26 eV to 3.71 eV, ε₁ is negative for one polarisation and positive for another, and that is the widest of several such stretches. But to count as hyperbolic it has to be larger in size than ε₂ in both, and no such range is 0.05 eV wide. Within that stretch it comes nearest at 2.58 eV, where ε is 11 + 15i across c and −11 + 15i along c.", "The remaining notes are on the crystal's structure and ground state.", "Another structure of this formula, one built by analogy with a form of SrCu₂Sb₂, in space group P4/nmm, lies 59 meV per atom below the crystal."]}, "run_times": {"this_property": ["r²SCAN single point with independent-particle optics (5 atoms, 576 k-points, 77 bands, k·p interpolation between the k-points): 43 s on 4 vCPUs (Intel Xeon)."]}}